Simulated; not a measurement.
{"title": "A matched pair for the selective deposition of Ru: RuCp₂, with SiMe₂(NMe₂)₂ as the inhibitor, on Cu(111) and on SiOCH", "precursor": "RuCp₂ [bis(cyclopentadienyl)ruthenium]", "inhibitor": "SiMe₂(NMe₂)₂ [bis(dimethylamino)dimethylsilane]", "co-reactant": "H₂ [hydrogen]", "series": ["Selective deposition: each precursor, after SiMe₂(NMe₂)₂ [bis(dimethylamino)dimethylsilane], on two surfaces. The first is bare Cu(111), and the second is methylated amorphous SiO₂ (a model of SiOCH), with 2.8 Si–CH₃ and 1.4 OH per nm²", "Selective deposition: RuCp₂ [bis(cyclopentadienyl)ruthenium], after each inhibitor, on two surfaces. The first is bare Cu(111), and the second is methylated amorphous SiO₂ (a model of SiOCH), with 2.8 Si–CH₃ and 1.4 OH per nm²"], "method": "Plane-wave PAW DFT, on periodic slabs. Learned potentials quenched any glass and proposed the poses and paths, and r²SCAN+rVV10 refined the lowest, so it gives the structures, bond lengths and charges. The other functionals' energies are single points on those structures, with hybrids only where the slab has a gap. A lower pose or path may exist, and only a few sorts of first reaction were searched. On a layer those were up to three sorts at what is left of the surface, and one attack on the inhibitor.", "known_errors": "Such calculations failed our test of whether they predict a measured selectivity. A kinetic rule, which we fixed beforehand, turned their energies into a call of growth on one surface, on the other, or with no selectivity. It was right for 22 of 50 published cases (44%), where always saying “no selectivity” is right for 25. Of the 25 selective cases it got 6 and had 3 backwards, and it called 9 of the other 25 selective. Where all the functionals agreed it was right for 19 of 38. On 24 further cases it got 11, as does that same guess. This tests the slabs, the energies and that rule together, and says nothing of any one energy's accuracy. The simpler comparisons of rates that are given here weren't tested themselves, and neither they nor the methods' agreement should be read as a forecast of whether or where a film grows. Each surface is one small, ideal patch, which is taken to stay as it is. A rate is that of the most reactive site that was found, however scarce, so a face with few such sites can seem as reactive as one with many. Steps, grain boundaries, dirt, later reactions, the precursor's decomposition in the gas and the growth of nuclei are left out, so a ratio of first steps' rates isn't a film's selectivity. This method's transition states missed our check against measurements: r²SCAN+rVV10 put 18 of 19, mostly of small molecules on silicon and metals, lower against the gas than experiments do, and was off by 0.38 eV on average (76% of their mean size, or 3.7 decades in a rate at 250 °C), and rev-vdW-DF2 by 0.30 eV (59%). A second check judged r²SCAN+rVV10's mean errors by pass marks that we fixed beforehand. Its measurements are mostly of small molecules, and its desorptions mostly of weakly bound ones, near 200 K. The 55 free-energy barriers to desorption from metals were 22% off, mostly too high, which passes, but is no better than guessing one value for all (rev-vdW-DF2 was 30% off, mostly too low, and misses). Without Au and Ag r²SCAN+rVV10's error is 32%, which would miss. The 31 on bare oxides and graphite were 18% off, which passes (rev-vdW-DF2 was 29% off, and misses). The 20 prefactors of desorption were 1.5 decades off, mostly too high, which only just passes, but is no better than guessing one value for all. The 16 free-energy barriers to a first reaction on metals were 26% off, mostly too low, which misses (rev-vdW-DF2 was 26% off, mostly too low, and misses). The 14 free-energy barriers to a layer's decomposition on metals were 51% off, mostly too high, which misses, and is no better than guessing one value for all (rev-vdW-DF2 was 50% off, and misses). The worst was four times too high, in a perfect layer that left its fragments no free site, and 3 more layers gave no value. The 10 chances that a precursor reacts at a collision were 4.2 decades off, too high in 8, which misses, and is no better than guessing one value for all (rev-vdW-DF2 was 4.0 decades off, too high in 8, and misses). About half of those references are our estimates from the dose that saturates a face, whereas the calculation is for its best site. The 12 chances that H₂ or CH₄ reacts at a collision with a metal were 1.6 decades off, too high in 12, which passes (rev-vdW-DF2 was 1.0 decades off, too high in 10, and passes). The 43 full layers' densities were 27% off, which misses. On metals the outcome was right for 42 of 43 molecules that react on heating, and 18 of 27 that leave whole, which misses. Another 5 of its slowest cases hadn't ended. No rate was checked for a precursor of Mo, Ru or Hf, on a native oxide, or for any precursor on a layer. The SiOCH slab may not be in its lowest form. ", "definitions": "Energies are electronic ones, in eV, with no zero-point term. A binding energy, a top and a reaction energy count from the surface and the molecule apart, and are negative where they lie lower. A reaction's top is its highest saddle, or what stands in for one, and its products may lie higher still. Its barrier is that top above the whole molecule's bound state, as it's given. No barrier was searched between that state and the gas or a path's start, so the desorption barrier is taken as the binding's size. A reaction's values are those of the site where its path was followed, and its product may lie lower at another. A table of the fastest reaction's rates takes each method's own fastest at each temperature. But on a layer each reaction's way in from the gas was followed too, and gives the top where it's the harder step. A layer's loss counts from the intact layer, with any co-reactant apart. It's that of one of the better-held molecules, so a weaker one may go sooner, and the last ones later. A method that has no value for it is given r²SCAN+rVV10's in the fates. Those and the uptakes are a freshly dosed layer's, before any co-reactant. A star marks what is bound to the surface, and ·H a molecule or ligand that has taken up a hydrogen.", "rates": {"about": "Rates are by transition-state theory, from each named method's energies on r²SCAN+rVV10's structures, with a value for each temperature. The spread is the range of the methods' logarithms. rev-vdW-DF2 and optB88-vdW are close kin, so their agreement shows little. Gases are ideal, with their translation, rigid rotation, symmetry number and spin. Calculated vibrations are r²SCAN+rVV10's harmonic ones, of the whole molecule and of the surface's light atoms that it engages. A small imaginary one counts as real, and any under 50 cm⁻¹ is raised to that. Estimated vibrations come from a rule of ours, which turns a gas's rigid motions into soft vibrations and is fitted to calculated ones, so their prefactors are only typical ones. On 919 calculated states, most of them outside that fit, it misses the free energy's thermal part by 12% on average (about 13-fold in a rate at 280 °C), and by far more with bulky ligands, so it's shifted to match a like calculated state where there is one. For a bulky precursor that is bonded or reacting on an insulator's layer, that shift instead comes from fits of ours to how tightly its structure is held, made on about 4,000 calculated states. With each face left out in turn, they miss those states' thermal part by 5% on average (about threefold in a rate at 250 °C). They're less sure in the most crowded states, and at a top that is no saddle. Every site is taken to cover 0.2 nm², to match the calculated one, to ignore its neighbours and to trap each molecule that strikes it while it's empty. Desorption follows from that by detailed balance. “At once” marks a constant over kT/h, about 10¹³ s⁻¹, where this theory fails and no spread is given. A reaction's rate is how fast an unreacted site is converted for good, if that were its only reaction. A product can fall back until its by-product leaves, or until a further step uses it up, which is assumed to take a second. Only the time that a site spends unreacted is counted, so a rate can exceed that step's. A layer's group that leaves as a molecule counts as lost only once it's in the gas. An H atom that splits off an arriving molecule on a metal is assumed not to return. The rate includes the wait for a molecule, so it can't exceed the collisions, and methods that all reach that limit may still differ on the barrier. Tunnelling, other conformers and a weakly bound molecule's free gliding are left out, so the spread isn't the whole error. These are single steps on an ideal face, and not rates of growth.", "celsius": [150, 250, 350], "pressures_Pa": {"precursor": 10, "inhibitor": 100, "co-reactant": 100}}, "surfaces": {"Cu(111)": {"is": "bare Cu(111)", "work_function_eV": {"r²SCAN+rVV10": 4.93}}, "SiOCH": {"is": "methylated amorphous SiO₂ (a model of SiOCH), with 2.8 Si–CH₃ and 1.4 OH per nm²", "note": "This is one patch of 1.5 nm² of one glass, whose sites differ from each other and from other patches'. It has strained small rings, and hollows about 5 Å deep. Its methyls are all on top, where a real low-k film also has them inside, and often pores.", "slab's_band_edges_from_the_vacuum_eV": {"r²SCAN+rVV10": {"highest_filled": -7.73, "lowest_empty": -1.43}, "HSE06-D3(BJ)": {"highest_filled": -8.57, "lowest_empty": -1.24}}}}, "precursor_on_the_clean_surfaces": {"Cu(111)": {"cell": "0.88 nm², 64 atoms before the gas, 4×4 k-points and 510 eV", "whole_molecule": {"shortest_distances_Å": {"its C to the face's Cu": 2.85}, "bader_charge_of_the_bound_molecule_e": 0.02, "binding_energy_eV": {"r²SCAN+rVV10": -0.81, "rev-vdW-DF2": -0.57, "optB88-vdW": -0.68, "spread": "0.24 eV (30%)"}, "vibrations": "calculated", "desorption": {"log10_prefactor_per_second_at_250_C": 15.9, "log10_rate_constant_per_second": {"r²SCAN+rVV10": [7.4, 9.0, 10.1], "rev-vdW-DF2": [10.3, 11.4, 12.1], "optB88-vdW": [8.9, 10.2, 11.1], "spread": [2.9, 2.4, 2.0]}}}, "fastest_reaction_by_r²SCAN+rVV10_at_250_C": {"equation": "RuCp₂ → C₁₀H₉Ru* + H*, by C–H scission", "doubts": ["Some of these results are doubtful; see the notes after them."], "sort": "scission of one of its C–H bonds", "lengths_at_its_top_Å": {"C–H, parting": 1.71}, "bader_charge_of_the_gas's_atoms_at_its_end_e": -0.64, "barrier_eV": {"r²SCAN+rVV10": 1.03, "rev-vdW-DF2": 1.03, "optB88-vdW": 1.08, "spread": "0.05 eV (5%)"}, "top_eV": {"r²SCAN+rVV10": 0.22, "rev-vdW-DF2": 0.47, "optB88-vdW": 0.4, "spread": "0.25 eV (114%)"}, "reaction_energy_eV": {"r²SCAN+rVV10": -0.73, "rev-vdW-DF2": -0.23, "optB88-vdW": -0.27, "spread": "0.50 eV (68%)"}, "vibrations": "calculated", "log10_prefactor_per_second_at_250_C": 12.3, "notes_on_the_results": {"doubts": ["By r²SCAN+rVV10 at 250 °C its H could return within a second, so its rate holds only if that H is carried off.", "Its reaction energy is that of a lower form of the product, to which no way was calculated."]}}, "log10_rate_of_the_fastest_reaction_per_site_per_second": {"r²SCAN+rVV10": [-1.4, -1.1, -0.9], "rev-vdW-DF2": [-4.4, -3.5, -2.8], "optB88-vdW": [-3.6, -2.8, -2.3], "spread": [3.0, 2.4, 1.9]}, "other_reactions": [{"equation": "RuCp₂ → Ru(C₅H₅)* + C₅H₅*", "doubts": ["Some of these results are doubtful; see the notes after them."], "r²SCAN+rVV10": {"top_eV": 1.75, "reaction_energy_eV": -0.65}, "notes_on_the_results": {"doubts": ["Its saddle is very loose, or another motion's."]}}]}}, "inhibitor_on_the_clean_surfaces": {"Cu(111)": {"cell": "0.88 nm², 64 atoms before the gas, 4×4 k-points and 510 eV", "whole_molecule": {"shortest_distances_Å": {"its N to the face's Cu": 2.35}, "its_most_stretched_bond": "Si–N, by 3%", "bader_charge_of_the_bound_molecule_e": 0.01, "binding_energy_eV": {"r²SCAN+rVV10": -1.16, "rev-vdW-DF2": -0.77, "optB88-vdW": -0.94, "spread": "0.39 eV (34%)"}, "vibrations": "calculated", "desorption": {"log10_prefactor_per_second_at_250_C": 19.7, "log10_rate_constant_per_second": {"r²SCAN+rVV10": [6.9, 9.4, 11.0], "rev-vdW-DF2": [11.5, "at once", "at once"], "optB88-vdW": [9.5, 11.5, 12.8], "spread": [4.6, null, null]}}}, "fastest_reaction_by_r²SCAN+rVV10_at_250_C": {"equation": "SiMe₂(NMe₂)₂ → C₆H₁₇N₂Si* + H*, by C–H scission", "doubts": ["Some of these results are doubtful; see the notes after them."], "sort": "scission of one of its C–H bonds", "lengths_at_its_top_Å": {"C–H, parting": 1.96}, "bader_charge_of_the_gas's_atoms_at_its_end_e": -0.38, "barrier_eV": {"r²SCAN+rVV10": 1.09, "rev-vdW-DF2": 0.92, "optB88-vdW": 0.98, "spread": "0.17 eV (16%)"}, "top_eV": {"r²SCAN+rVV10": -0.06, "rev-vdW-DF2": 0.15, "optB88-vdW": 0.04, "spread": "0.21 eV"}, "reaction_energy_eV": {"r²SCAN+rVV10": -0.47, "rev-vdW-DF2": -0.07, "optB88-vdW": -0.18, "spread": "0.40 eV (85%)"}, "vibrations": "calculated", "log10_prefactor_per_second_at_250_C": 14.9, "notes_on_the_results": {"doubts": ["By r²SCAN+rVV10 at 250 °C its H could return within a second, so its rate holds only if that H is carried off.", "Its reaction energy is that of a lower form of the product, to which no way was calculated."]}}, "log10_rate_of_the_fastest_reaction_per_site_per_second": {"r²SCAN+rVV10": [1.8, 1.5, 1.3], "rev-vdW-DF2": [-0.7, -0.6, -0.5], "optB88-vdW": [0.6, 0.5, 0.4], "spread": [2.5, 2.1, 1.8]}, "other_reactions": [{"equation": "SiMe₂(NMe₂)₂ → SiMe₂(NMe₂)* + NMe₂*", "doubts": ["Some of these results are doubtful; see the notes after them."], "r²SCAN+rVV10": {"top_eV": 0.23, "reaction_energy_eV": -0.65}, "notes_on_the_results": {"doubts": ["At 250 °C its product mostly falls back.", "Another proposed path, which might be lower, came to nothing in DFT.", "On its path the molecule comes near its periodic image, so the values include that contact.", "Its reaction energy is that of a lower form of the product, to which no way was calculated."]}}]}, "SiOCH": {"whole_molecule": {"shortest_distances_Å": {"its N to the face's H": 1.6}, "bader_charge_of_the_bound_molecule_e": 0.1, "binding_energy_eV": {"r²SCAN+rVV10": -0.92, "rev-vdW-DF2": -0.86, "optB88-vdW": -1.1, "HSE06-D3(BJ)": -0.95, "ωB97M-V": -0.9, "spread": "0.24 eV (26%)"}, "vibrations": "calculated", "desorption": {"log10_prefactor_per_second_at_250_C": 18.3, "log10_rate_constant_per_second": {"r²SCAN+rVV10": [8.5, 10.4, 11.6], "rev-vdW-DF2": [9.1, 10.8, 12.0], "optB88-vdW": [6.3, 8.6, 10.1], "HSE06-D3(BJ)": [8.0, 10.0, 11.3], "ωB97M-V": [8.6, 10.5, 11.7], "spread": [2.8, 2.2, 1.9]}}}, "fastest_reaction_by_r²SCAN+rVV10_at_250_C": {"equation": "O–H* + SiMe₂(NMe₂)₂ → O–SiMe₂(NMe₂)* + HNMe₂", "sort": "exchange of its NMe₂ with the face's O–H", "lengths_at_its_top_Å": {"O–H, parting": 1.72, "H–N, forming": 1.04, "Si–O, forming": 2.26}, "barrier_eV": {"r²SCAN+rVV10": 0.56, "rev-vdW-DF2": 0.56, "optB88-vdW": 0.52, "HSE06-D3(BJ)": 0.6, "ωB97M-V": 0.48, "spread": "0.12 eV (21%)"}, "top_eV": {"r²SCAN+rVV10": -0.36, "rev-vdW-DF2": -0.31, "optB88-vdW": -0.58, "HSE06-D3(BJ)": -0.35, "ωB97M-V": -0.42, "spread": "0.27 eV (75%)"}, "reaction_energy_with_the_by_product_in_the_gas_eV": {"r²SCAN+rVV10": -1.1, "rev-vdW-DF2": -1.01, "optB88-vdW": -1.2, "HSE06-D3(BJ)": -1.18, "ωB97M-V": -1.14, "spread": "0.19 eV (17%)"}, "desorption_barrier_of_the_by_product_eV": {"r²SCAN+rVV10": 0.42, "rev-vdW-DF2": 0.39, "optB88-vdW": 0.57, "HSE06-D3(BJ)": 0.47, "ωB97M-V": 0.46, "spread": "0.18 eV (43%)"}, "vibrations": "calculated", "log10_prefactor_per_second_at_250_C": 11.1}, "log10_rate_of_the_fastest_reaction_per_site_per_second": {"r²SCAN+rVV10": [0.3, -0.2, -0.5], "rev-vdW-DF2": [-0.3, -0.6, -0.9], "optB88-vdW": [2.9, 2.0, 1.3], "HSE06-D3(BJ)": [0.3, -0.2, -0.5], "ωB97M-V": [1.1, 0.5, 0.1], "spread": [3.2, 2.6, 2.2]}}}, "inhibitor_layers": {"Cu(111)": {"form": "a layer of SiC₆H₁₇N₂ from SiMe₂(NMe₂)₂, held by C–Cu bonds (SiMe₂(NMe₂)₂ → SiC₆H₁₇N₂* + ½ H₂)", "molecules_in_the_cell": 3, "molecules_per_nm2": 2.0, "height_Å": 6.1, "bonds_to_the_face": {"C–Cu": {"for_each_molecule": 1.7, "mean_Å": 2.16}, "N–Cu": {"for_each_molecule": 0.7, "mean_Å": 2.19}}, "share_of_the_face_hidden_from_above": 0.95, "widest_opening_from_above_Å": 1.1, "widest_opening_with_one_missing_Å": 5.5, "energy_of_adding_the_first_eV": {"r²SCAN+rVV10": -0.42, "rev-vdW-DF2": 0.03, "optB88-vdW": -0.05, "spread": "0.45 eV (107%)"}, "notes_on_the_results": {"doubts": ["By r²SCAN+rVV10 this form wouldn't be taken up in 100 s at 100 Pa and then stay for a second, between 100 and 300 °C, so the layer may not form.", "At 200 °C, with the inhibitor at 100 Pa and what it gives off at 0.1 Pa, this layer's free energy is about 1.4 eV a cell above that of the clean face, by r²SCAN+rVV10 and a lone molecule's thermal terms. So it would fill only with more of the inhibitor, or less of that gas."]}}, "SiOCH": {"form": "a layer of SiC₄H₁₂N from SiMe₂(NMe₂)₂, held by Si–O bonds, in place of some of the face's H (SiMe₂(NMe₂)₂ + H* → SiC₄H₁₂N* + C₂H₇N)", "doubts": ["Some of these results are doubtful; see the notes after them."], "molecules_in_the_cell": 1, "molecules_per_nm2": 0.7, "height_Å": 3.2, "bonds_to_the_face": {"Si–O": {"for_each_molecule": 1.0, "mean_Å": 1.64}}, "share_of_the_face_hidden_from_above": 0.26, "widest_opening_from_above_Å": 9.1, "face's_protons_left_in_the_cell": {"O–H": 1}, "energy_of_adding_the_first_eV": {"r²SCAN+rVV10": -1.12, "rev-vdW-DF2": -1.04, "optB88-vdW": -1.25, "HSE06-D3(BJ)": -1.21, "ωB97M-V": -1.17, "spread": "0.21 eV (19%)"}, "loss_by_H₂": {"equation": "C₄H₁₂NSi* + H₂ → C₄H₁₃NSi + H*", "top_eV": {"r²SCAN+rVV10": 2.5, "rev-vdW-DF2": 2.39, "optB88-vdW": 2.48, "HSE06-D3(BJ)": 2.52, "ωB97M-V": 2.64, "spread": "0.25 eV (10%)"}, "reaction_energy_with_the_by_product_in_the_gas_eV": {"r²SCAN+rVV10": 1.63, "rev-vdW-DF2": 1.53, "optB88-vdW": 1.8, "HSE06-D3(BJ)": 1.63, "ωB97M-V": 1.66, "spread": "0.27 eV (17%)"}, "vibrations": "calculated", "log10_rate_per_molecule_per_second": {"r²SCAN+rVV10": [-27.3, -21.5, -17.5], "rev-vdW-DF2": [-25.9, -20.4, -16.6], "optB88-vdW": [-27.0, -21.2, -17.3], "HSE06-D3(BJ)": [-27.5, -21.6, -17.6], "ωB97M-V": [-28.9, -22.8, -18.6], "spread": [3.0, 2.4, 2.0]}}, "notes_on_the_results": {"doubts": ["The layer that we call full hides 26% of the face, not counting the face's own groups, and has an opening 9.1 Å wide. One more molecule can be added, and only our criterion on its energy stops the layer there."]}}}, "precursor_on_a_full_layer": {"Cu(111)": "It wasn't calculated, since this layer isn't shown to stay at any of these temperatures, by any of the methods.", "SiOCH": {"whole_molecule": {"shortest_distances_Å": {"its H to the face's O": 2.43}, "height_of_its_Ru_above_the_undisturbed_layer's_highest_heavy_atom_Å": 0.3, "bader_charge_of_the_bound_molecule_e": 0.0, "binding_energy_eV": {"r²SCAN+rVV10": -0.62, "rev-vdW-DF2": -0.57, "optB88-vdW": -0.81, "HSE06-D3(BJ)": -0.71, "ωB97M-V": -0.7, "spread": "0.24 eV (39%)"}, "vibrations": "estimated", "desorption": {"log10_prefactor_per_second_at_250_C": 16.3, "log10_rate_constant_per_second": {"r²SCAN+rVV10": [10.2, 11.4, 12.2], "rev-vdW-DF2": [10.8, 11.9, 12.6], "optB88-vdW": [7.9, 9.5, 10.6], "HSE06-D3(BJ)": [9.1, 10.5, 11.4], "ωB97M-V": [9.3, 10.7, 11.6], "spread": [2.9, 2.4, 2.0]}}}, "fastest_reaction_by_r²SCAN+rVV10_at_250_C": {"equation": "O–H* + RuCp₂ → O–Ru(C₅H₅)* + CpH", "sort": "exchange of its C₅H₅ with the face's O–H", "lengths_at_its_top_Å": {"O–H, parting": 1.27, "H–C, forming": 1.34, "Ru–O, forming": 2.12}, "barrier_eV": {"r²SCAN+rVV10": 2.52, "rev-vdW-DF2": 2.47, "optB88-vdW": 2.35, "HSE06-D3(BJ)": 2.74, "ωB97M-V": 2.87, "spread": "0.52 eV (21%)"}, "top_eV": {"r²SCAN+rVV10": 1.9, "rev-vdW-DF2": 1.9, "optB88-vdW": 1.53, "HSE06-D3(BJ)": 2.03, "ωB97M-V": 2.18, "spread": "0.65 eV (34%)"}, "reaction_energy_with_the_by_product_in_the_gas_eV": {"r²SCAN+rVV10": 2.62, "rev-vdW-DF2": 2.6, "optB88-vdW": 2.26, "HSE06-D3(BJ)": 2.62, "ωB97M-V": 2.6, "spread": "0.36 eV (14%)"}, "desorption_barrier_of_the_by_product_eV": {"r²SCAN+rVV10": 1.57, "rev-vdW-DF2": 1.54, "optB88-vdW": 1.57, "HSE06-D3(BJ)": 1.38, "ωB97M-V": 1.35, "spread": "0.22 eV (14%)"}, "vibrations": "estimated", "log10_prefactor_per_second_at_250_C": 12.2}, "log10_rate_of_the_fastest_reaction_per_site_per_second": {"r²SCAN+rVV10": [-26.2, -20.3, -16.4], "rev-vdW-DF2": [-25.9, -20.1, -16.2], "optB88-vdW": [-21.9, -16.8, -13.4], "HSE06-D3(BJ)": [-26.2, -20.3, -16.5], "ωB97M-V": [-26.1, -20.8, -17.4], "spread": [4.3, 4.0, 4.0]}, "other_reactions": [{"equation": "O–[C₄H₁₂NSi]* + RuCp₂ → O–Ru(C₅H₅)* + [C₄H₁₂NSi]C₅H₅, where the inhibitor's group is in square brackets", "doubts": ["Its way in between the inhibitors wasn't followed all the way from the gas, and may have a higher point."], "r²SCAN+rVV10": {"top_eV": 3.0, "reaction_energy_with_the_by_product_in_the_gas_eV": 3.67}}]}}, "precursor_on_a_layer_with_one_molecule_missing": {"Cu(111)": "It wasn't calculated, since this layer isn't shown to stay at any of these temperatures, by any of the methods.", "SiOCH": "The cell holds one molecule, so this is the clean surface."}, "comparison": {"about": "These are calculated steps on ideal slabs, and no forecast of whether or where a film grows, even where the methods agree. A rule that we built on such steps called 22 of 50 published cases of selective deposition rightly (44%), where always saying “no selectivity” gets 25. What follows comes from the same states as the rates above. The precursor's uptake is how often an empty site gains it for at least a second. Where the bound molecule stays that long, every collision is assumed to count, less any that a calculated saddle before that state turns back. Otherwise it's the collisions times the chance of its likeliest reaction that leaves its central atom there. It has a range where a product can fall back or carry that atom off, or where the whole molecule, if it ignored its neighbours, would fill most sites but leaves within a second, as the further step that uses that state up takes a second or no time. Where r²SCAN+rVV10 has a by-product leave within that second, its calculated exit is the further step, and gives no range. By our own criterion the inhibitor stays where a lone molecule takes the layer's form within 100 s at 100 Pa, and then can't return to the gas within a second. A form that loses an H to a metal, or an acidic one to a bare metallic nitride's N or a metal's adsorbed O (whose hop to the metal is assumed), stays instead unless it's over 0.2 eV uphill in free energy, with that H adsorbed or gone as H₂ at 0.1 Pa, and always where we lack the H's energy. The layer is then taken to be complete, unless heat removes one of its molecules, or takes one over the top of a scission on a metal (other than a β hydrogen's), within a second, which may only thin it, and the precursor then has no rate. Nor has it where a form that wouldn't last crosses such a top, or loses one of two fragments other than H, sooner than it returns to the gas. Otherwise, where no form stays the surface is taken to be clean, though a few molecules may still break there, and where only another form does, whose layer wasn't calculated, the precursor has no rate. A layer is full by our own cut-off on what a further molecule gains, and a missing molecule's site is as it was before the inhibitor came. Further bonds, cross-links and reactions of a molecule's leftover ligands are left out, and only a few sorts of loss were searched. A form that has given off a by-product is assumed not to return, though on a hydroxylated oxide it might, by taking a neighbouring OH's proton.", "the_inhibitor's_fate": {"Cu(111)": {"r²SCAN+rVV10": ["has no known fate (its layer's energies and a lone molecule's disagree)", "doesn't stay", "doesn't stay"], "rev-vdW-DF2": ["doesn't stay", "doesn't stay", "doesn't stay"], "optB88-vdW": ["doesn't stay", "doesn't stay", "doesn't stay"]}, "SiOCH": {"note": "These leave out its decomposition, which has no calculated rate.", "r²SCAN+rVV10": ["stays", "stays", "stays"], "rev-vdW-DF2": ["stays", "stays", "stays"], "optB88-vdW": ["stays", "stays", "stays"], "HSE06-D3(BJ)": ["stays", "stays", "stays"], "ωB97M-V": ["stays", "stays", "stays"]}}, "log10_of_the_precursor's_uptake_on_Cu(111)_over_that_on_SiOCH": {"without the inhibitor": {"r²SCAN+rVV10": [18.2, 14.0, 11.1], "rev-vdW-DF2": [14.1, 10.6, 8.5], "optB88-vdW": [11.2, 8.3, 6.5], "spread": [7.0, 5.7, 4.6]}}, "at_250_C": {"the inhibitor": "By r²SCAN+rVV10, on Cu(111) the inhibitor doesn't stay, and on SiOCH it stays. On SiOCH one more molecule would still lower the free energy, by about 0.5 eV, so a real layer may be denser, and may block better. On SiOCH the layer that we call full hides only 26% of the face, not counting any groups of the face's own. On SiOCH each of its molecules keeps a reactive group on its Si, whose further reactions are left out. On SiOCH no rate is given for the layer's loss by heat.", "without the inhibitor": "By r²SCAN+rVV10, on Cu(111) the precursor is taken up by reacting (RuCp₂ → C₁₀H₉Ru* + H*, by C–H scission), at about 10^-1 s⁻¹. On Cu(111) that holds only if the H that it loses doesn't return, which is unlikely unless it reacts further, as the step is uphill in free energy even with that H gone as H₂. On SiOCH the precursor is taken up by reacting (O–H* + RuCp₂ → O–Ru(C₅H₅)* + CpH), at under 10^-10 s⁻¹. On SiOCH that reaction may have an easier way than the one that is given, so the rate may be too low. Its calculated uptake is at least tenfold faster on Cu(111) by all 3 methods."}}}